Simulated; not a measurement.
{"material": "Pnma Nb₂C(100) on Cmcm Zr₃AlN(001)", "family": "joints between two conductors", "design": {"substrate": "Zr3AlN", "film": "Nb2C", "fit": 1}, "method": "One abrupt interface between two stoichiometric slabs in vacuum, at 0 K, with the film strained to the substrate. Indices are on the axes of each space group's standard setting. Each crystal was relaxed beforehand in r²SCAN+rVV10 in VASP. The learned potential PET-MAD ranked its faces and endings, and with D3 chose the arrangement, and but for magnetic metals and some other magnets set the film's thinning and inner displacements and each slab's far face, which DFT holds as they are. r²SCAN+rVV10 in our DFT code (PAW, 480 eV, dipole correction) relaxed up to 6 Å on each side of the interface, and the same atoms of each slab alone, for up to three pairs of endings. The values are those of the pair with the highest work of separation less the cost of its two cuts, which is the potential's less what the bare slabs gain in DFT.", "check_against_measurements": {"summary": "The works were compared with published values for 30 pairs. The 6 pairs of solid elements, whose values rest on estimated surface energies, were 0.27 J/m² off (root mean square), but the 24 of a metal on a carbide, nitride or boride, mostly measured as liquid drops and then raised by 28% (the median by which the solid metals' calculated surface energies exceed their liquids' measured surface tensions), were 1.3 J/m² too high on average, and their differences hardly beat predicting none (1.15 against 1.26 J/m²). The work functions of 41 faces, nearly all of elements, were 0.31 eV off, and 0.11 eV too low on average. Works between other compounds, and the distance, are unchecked. About a fifth of the library was added after this comparison: most of its magnets, ordered alloys and semimetals, every crystal of over 24 atoms, and those with Pr, Nd or a noble gas.", "properties": {"work of separation": {"bar": "missed, with an error in a change of 1.18 J/m², against a bar of 0.45 and 1.44 for predicting no change", "least_change_taken_as_resolved": "1.45 J/m²"}, "contact potential": {"bar": "missed, with an error in a change of 0.41 eV, against a bar of 0.30 and 0.82 for predicting no change", "least_change_taken_as_resolved": "0.45 eV"}}}, "warnings": ["Nothing tests how far the two crystals would react in time, or whether this interface could be grown. Other faces, endings or oxygen contents can give very different values."], "caution": "Some of these results are doubtful; see the notes after them.", "substrate": {"formula": "Zr3AlN", "space_group": "Cmcm", "lattice_lengths_A": [3.361, 11.527, 8.983], "face": "(001)", "cells_in_the_ending": 1, "outer_planes_before_relaxing": "ZrAl, Zr at 1.9 Å, N at 2.2 Å, Zr at 2.6 Å", "on_the_relaxed_bare_face": "each element's outermost atom lies at a depth of 0.0 Å for Al, 0.2 Å for Zr and 2.3 Å for N", "bare_work_function_eV": 3.94}, "film": {"formula": "Nb2C", "space_group": "Pnma", "lattice_lengths_A": [10.951, 3.088, 4.964], "face": "(100)", "cells_in_the_ending": 1, "outer_planes_before_relaxing": "Nb, C at 0.9 Å, Nb at 1.7 Å, Nb at 2.7 Å", "on_the_relaxed_bare_face": "each element's outermost atom lies at a depth of 0.0 Å for Nb and 0.6 Å for C", "note": "The lattice lengths are the unstrained crystal's, and the bare levels the strained film's.", "bare_work_function_eV": 3.55}, "fit": "4 cells of Nb₂C(100) on 3 of Zr₃AlN(001), with [010] along [1-10], in 58.1 Å² and 117 atoms; the film is strained by −1.7% and −3.5% in the plane and +2.0% along its normal", "values": {"work_of_separation_J_per_m2": 3.65, "shortest_distance_across_A": 2.05, "contact_potential_eV": -0.39}, "standard_errors": {"work_of_separation_J_per_m2": 0.18, "contact_potential_eV": 0.17, "shortest_distance_across_A": 0.06}, "definitions": {"work_of_separation_J_per_m2": "The energy to part the interface into two relaxed slabs, with the film still strained.", "shortest_distance_across_A": "The shortest distance between an atom of the substrate and one of the film.", "contact_potential_eV": "The film's work function less the substrate's, on the bare faces that join.", "standard_errors": "Rough allowances for tied endings, a field in a slab, charge in r²SCAN's bands or a semimetal's gap on the k-mesh. They aren't statistical, and leave out the method's own error."}, "search": ["the learned potential PET-MAD, with D3's dispersion, relaxed 64 placings of 4 pairs of endings, and has a work of separation of 3.71 J/m² for this one", "Zr₃AlN ends, before relaxing and in one cell of its face, in ZrAl, Zr at 1.9 Å, N at 2.2 Å, Zr at 2.6 Å", "Nb₂C ends, before relaxing and in one cell of its face, in Nb, C at 0.9 Å, Nb at 1.7 Å, Nb at 2.7 Å"], "other_endings": ["in the same DFT with Nb₂C ending in another arrangement of the same planes, which ranks 0.18 J/m² behind: contact potential −0.42 eV and work of separation 3.62 J/m², with a bare work function of 3.52 eV for Nb₂C and C–Al nearest across (its joined cell's furthest atom, of Al, moved 2.59 Å; less sure, for a rearranged joined cell and the start of a reaction or of mixing)", "in the same DFT with Zr₃AlN ending in Zr, N at 0.4 Å, Zr at 0.8 Å, ZrAl at 2.6 Å, which ranks 0.35 J/m² behind: contact potential −0.04 eV and work of separation 3.29 J/m², with a bare work function of 3.59 eV for Zr₃AlN and Nb–N nearest across (its joined cell's furthest atom, of Zr, moved 0.68 Å)", "another pair of endings ties with the first, in this ranking or in the potential's alone, so its values could have come first"], "bonding": "shortest distance across 2.05 Å (C–Al, the film's atom first); contacts within 1.17 times their covalent radii and 0.7 Å of both atoms' shortest: C–Al 1.7 per nm² at 2.05 Å, C–Zr 3.4 per nm² at 2.38–2.43 Å, Nb–Zr 8.6 per nm² at 2.48–3.53 Å, Nb–Al 10.3 per nm² at 2.48–3.06 Å", "structure": {"cell_A": [[-1.681, 5.763, 0.0], [-10.083, 0.0, 0.0], [0.0, 0.0, 43.2]], "symbols": "Zr N Zr Zr Al Zr N Zr Zr Al Zr N Zr Zr Al Zr N Zr Zr Al Zr N Zr Zr Al Zr N Zr Zr Al Zr N Zr Zr Al Zr N Zr Zr Al Zr N Zr Zr Al Nb C Nb Nb C Nb Nb C Nb Nb C Nb Nb C Nb Nb C Nb Nb C Nb Nb C Nb Nb C Nb Nb C Nb Nb C Nb Nb C Nb Nb C Nb Nb C Nb Nb C Nb Nb C Nb Nb C Nb Nb C Nb Nb C Nb Nb C Nb Nb C Nb Nb C Nb Nb C Nb Nb C Nb", "substrate_atoms": 45, "positions_from_the_learned_potential_A": [[-3.36, 4.28, 7.24], [-8.41, 5.65, 7.47], [-5.04, 1.39, 7.92], [-5.04, 5.21, 9.8], [-3.36, 2.88, 9.74], [-5.04, 1.46, 11.63], [-6.72, 0.0, 12.01], [-3.36, 4.3, 12.4], [-3.37, 0.55, 14.27], [-5.05, 2.86, 14.26], [-3.44, 4.33, 16.07], [-6.71, 0.0, 16.41], [-5.03, 1.38, 16.91], [-4.82, 5.54, 19.01], [-3.66, 2.75, 19.44], [-10.08, 4.28, 7.24], [-5.05, 5.65, 7.47], [-1.68, 1.39, 7.92], [-1.68, 5.21, 9.8], [-10.08, 2.88, 9.74], [-1.68, 1.46, 11.63], [-3.36, 0.0, 12.01], [-10.08, 4.3, 12.4], [-10.1, 0.61, 14.22], [-1.73, 2.86, 14.24], [-10.06, 4.31, 15.96], [-3.35, 0.04, 16.59], [-1.66, 1.54, 16.94], [-1.78, 4.76, 18.27], [-8.34, 1.33, 19.76], [-6.72, 4.28, 7.24], [-1.69, 5.65, 7.47], [-8.41, 1.39, 7.92], [-8.4, 5.21, 9.8], [-6.72, 2.88, 9.74], [-8.4, 1.46, 11.63], [0.0, 0.0, 12.01], [-6.72, 4.3, 12.4], [-6.7, 0.55, 14.2], [-8.36, 2.84, 14.23], [-6.74, 4.32, 16.1], [-10.09, 0.08, 16.37], [-8.34, 1.41, 16.89], [-9.05, 4.29, 19.2], [-6.54, 2.94, 18.45], [-9.19, 4.34, 35.96], [-7.56, 3.26, 35.35], [-6.78, 5.05, 34.46], [-8.7, 2.87, 33.35], [-10.33, 3.95, 32.5], [-6.5, 3.6, 31.66], [-9.21, 4.29, 30.62], [-5.38, 3.92, 29.76], [-7.0, 5.0, 28.86], [-8.89, 2.84, 27.82], [-8.11, 4.64, 26.93], [-6.48, 3.56, 26.06], [-9.22, 4.31, 25.03], [-7.59, 3.23, 24.18], [-6.8, 5.05, 23.32], [-8.72, 2.79, 22.26], [-10.25, 3.87, 21.29], [-6.58, 3.71, 20.82], [-8.35, 1.46, 35.96], [-6.72, 0.37, 35.35], [-5.94, 2.17, 34.46], [-9.54, 5.75, 33.35], [-9.49, 1.07, 32.5], [-5.66, 0.71, 31.66], [-8.37, 1.4, 30.62], [-4.54, 1.04, 29.76], [-6.16, 2.12, 28.86], [-9.73, 5.72, 27.82], [-7.27, 1.76, 26.93], [-5.64, 0.68, 26.06], [-8.38, 1.42, 25.03], [-6.77, 0.33, 24.16], [-5.96, 2.13, 23.36], [-9.46, 5.68, 22.16], [-9.51, 0.99, 21.42], [-5.63, 0.88, 20.44], [-2.89, 0.02, 35.96], [-2.94, 4.7, 35.35], [-0.48, 0.73, 34.46], [-4.08, 4.31, 33.35], [-5.71, 5.39, 32.5], [-1.88, 5.04, 31.66], [-4.59, 5.73, 30.62], [-10.84, 5.36, 29.76], [-0.7, 0.68, 28.86], [-4.27, 4.28, 27.82], [-1.81, 0.32, 26.93], [-1.86, 5.0, 26.06], [-2.92, 0.01, 25.02], [-2.98, 4.67, 24.18], [-0.51, 0.69, 23.32], [-4.14, 4.37, 22.27], [-5.69, 5.53, 21.3], [-1.94, 4.89, 20.76], [-3.73, 2.9, 35.96], [-2.1, 1.82, 35.35], [-1.32, 3.61, 34.46], [-3.24, 1.43, 33.35], [-4.87, 2.51, 32.5], [-1.04, 2.15, 31.66], [-3.75, 2.85, 30.62], [-10.0, 2.48, 29.76], [-1.54, 3.56, 28.86], [-3.43, 1.4, 27.82], [-2.65, 3.2, 26.93], [-1.02, 2.12, 26.06], [-3.75, 2.87, 25.02], [-2.13, 1.79, 24.15], [-1.34, 3.57, 23.3], [-3.16, 1.52, 22.09], [-4.89, 2.57, 21.41], [-0.9, 2.1, 20.34]], "relaxed_positions_A": [[-3.36, 4.28, 7.24], [-8.41, 5.65, 7.47], [-5.04, 1.39, 7.92], [-5.04, 5.21, 9.8], [-3.36, 2.88, 9.74], [-5.04, 1.46, 11.63], [-6.72, 0.0, 12.01], [-3.36, 4.3, 12.4], [-3.36, 0.54, 14.26], [-5.06, 2.86, 14.27], [-3.44, 4.37, 16.07], [-6.69, 0.03, 16.41], [-5.01, 1.42, 16.91], [-4.83, 5.51, 19.06], [-3.68, 2.76, 19.51], [-10.08, 4.28, 7.24], [-5.05, 5.65, 7.47], [-1.68, 1.39, 7.92], [-1.68, 5.21, 9.8], [-10.08, 2.88, 9.74], [-1.68, 1.46, 11.63], [-3.36, 0.0, 12.01], [-10.08, 4.3, 12.4], [-10.09, 0.57, 14.24], [-1.71, 2.85, 14.25], [-10.05, 4.35, 16.0], [-3.36, 0.04, 16.61], [-1.64, 1.55, 16.98], [-1.78, 4.8, 18.32], [-8.34, 1.29, 19.81], [-6.72, 4.28, 7.24], [-1.69, 5.65, 7.47], [-8.41, 1.39, 7.92], [-8.4, 5.21, 9.8], [-6.72, 2.88, 9.74], [-8.4, 1.46, 11.63], [0.0, 0.0, 12.01], [-6.72, 4.3, 12.4], [-6.71, 0.55, 14.2], [-8.36, 2.84, 14.25], [-6.75, 4.34, 16.11], [-10.1, 0.09, 16.41], [-8.32, 1.4, 16.93], [-9.1, 4.24, 19.3], [-6.55, 2.96, 18.47], [-9.21, 4.3, 36.02], [-7.58, 3.21, 35.41], [-6.79, 5.01, 34.52], [-8.72, 2.83, 33.41], [-10.35, 3.91, 32.56], [-6.51, 3.55, 31.72], [-9.23, 4.24, 30.68], [-5.39, 3.88, 29.81], [-7.01, 4.96, 28.92], [-8.9, 2.8, 27.88], [-8.12, 4.6, 26.99], [-6.49, 3.52, 26.12], [-9.21, 4.26, 25.08], [-7.58, 3.18, 24.23], [-6.78, 5.01, 23.37], [-8.73, 2.76, 22.32], [-10.27, 3.83, 21.34], [-6.58, 3.66, 20.86], [-8.37, 1.42, 36.02], [-6.74, 0.33, 35.41], [-5.95, 2.13, 34.52], [-9.56, 5.71, 33.41], [-9.51, 1.03, 32.56], [-5.67, 0.67, 31.72], [-8.39, 1.36, 30.68], [-4.55, 0.99, 29.81], [-6.17, 2.07, 28.92], [-9.74, 5.68, 27.88], [-7.28, 1.71, 26.99], [-5.65, 0.64, 26.12], [-8.38, 1.37, 25.09], [-6.76, 0.29, 24.21], [-5.95, 2.09, 23.39], [-9.47, 5.64, 22.21], [-9.51, 0.95, 21.45], [-5.63, 0.84, 20.48], [-2.9, -0.03, 36.02], [-2.95, 4.65, 35.41], [-0.49, 0.69, 34.52], [-4.09, 4.27, 33.41], [-5.72, 5.35, 32.56], [-1.89, 4.99, 31.72], [-4.61, 5.68, 30.68], [-10.85, 5.32, 29.81], [-0.71, 0.63, 28.92], [-4.28, 4.24, 27.88], [-1.82, 0.27, 26.99], [-1.87, 4.96, 26.12], [-2.92, -0.04, 25.07], [-2.96, 4.62, 24.23], [-0.5, 0.66, 23.36], [-4.12, 4.32, 22.3], [-5.69, 5.48, 21.34], [-1.99, 4.84, 20.79], [-3.74, 2.86, 36.02], [-2.11, 1.77, 35.41], [-1.33, 3.57, 34.52], [-3.25, 1.38, 33.41], [-4.88, 2.47, 32.56], [-1.05, 2.11, 31.72], [-3.76, 2.8, 30.68], [-10.01, 2.44, 29.81], [-1.55, 3.52, 28.92], [-3.44, 1.36, 27.88], [-2.66, 3.16, 26.99], [-1.03, 2.08, 26.12], [-3.76, 2.82, 25.07], [-2.12, 1.75, 24.19], [-1.33, 3.54, 23.34], [-3.18, 1.46, 22.15], [-4.89, 2.52, 21.46], [-0.93, 2.06, 20.41]], "largest_force_eV_per_A": 0.029}, "notes_on_the_results": {"warnings": ["The joined cell has rearranged, moving an atom of Al in Zr₃AlN by 2.6 Å, and another search could end elsewhere.", "The crystals have begun to react or mix, and the values include that. These atoms have lost at least half of their shortest bonds to their own crystal, and are bonded to the other: 1 Zr of Zr₃AlN (from N to C)."]}, "run_times": ["structure search with the learned potential PET-MAD and D3 (117 atoms): 332 s on 16 vCPUs (AMD EPYC).", "r²SCAN+rVV10 relaxation of a slab in our DFT code, 7 runs (45 to 117 atoms): 47 to 337 s each on 16 vCPUs (AMD EPYC, Intel Xeon).", "r²SCAN+rVV10 single point of a slab in our DFT code, 7 runs (45 to 117 atoms): 39 to 288 s each on 16 vCPUs (AMD EPYC)."]}